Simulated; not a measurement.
{"formula": "BiScO3", "space_group": "R3c", "property": "spin–orbit splittings at the band edges", "method": {"name": "r²SCAN with spin–orbit coupling", "program": "dft", "known_error": "In our tests on 11 semiconductors with no atom heavier than tellurium, r²SCAN's split-off energies were typically 5% under the measured ones (in Carrier and Wei, arXiv:cond-mat/0403409), while its gaps are usually too narrow, and its spin splittings have had only one test against measurement (Sakano et al., arXiv:1205.3005)."}, "notes": ["The bands, and so the gap, were made self-consistent with spin–orbit coupling, with no atom moved.", "Coordinates of k are in the reciprocal axes of the conventional cell.", "The remaining notes are on the crystal's structure and ground state.", "With spin–orbit coupling a gap in r²SCAN is usually too narrow, so it needn't be nearer the real one than the gap without."], "structure": {"cell": {"a": 5.756, "c": 14.423}, "sites": [["Bi", "6a", 0, 0, 0], ["Sc", "6a", 0, 0, 0.2148], ["O", "18b", 0.1013, 0.359, 0.2772]], "relaxed_in": "r²SCAN", "starting_structure": "a calculated one from the Materials Project"}, "values": {"r²SCAN_gap_without_the_coupling_eV": 3.6, "r²SCAN_gap_with_the_coupling_eV": 3.14, "valence_top_at": "near k = (0, 0.25, 1.38)", "conduction_bottom_at": "near k = (0.11, 0.44, 0.99)", "valence_spin_splitting_meV": 8, "conduction_spin_splitting_meV": 240, "conduction_spin_splitting_coefficient_α_eV_Å": 0.99}, "ground_state": {"method": "r²SCAN", "program": "dft", "energy_above_hull_meV_per_atom": 27, "magnetic_order": "none"}, "notes_on_the_results": {"notes": ["Without the coupling, neither edge is a threefold level that lies clear of the other bands, so no split-off energy is given.", "Spins at the valence edge: the band's two branches lie 7.7 meV apart. The edge is a valley away from the k-points at which time reversal makes them meet, so it has no linear coefficient.", "Spins at the conduction edge: the band's two branches lie 241 meV apart. The edge lies 0.125 Å⁻¹ from the zone-boundary point k = (0, 0.5, 1), where time reversal makes them meet, and 64 meV lower than the band there. Near that point they part by 2αk, with a linear coefficient α of 0.99 eV Å along [1 0 0], 0.24 roughly along [1 2 2], and next to nothing at right angles to both. The spins keep mostly to one axis, roughly along [1 2 −3]. Their component along it makes up 94% of their squared length, with each direction of k weighted by its splitting squared. By the same measure, Rashba's pattern makes up 70%.", "The remaining notes are on the crystal's structure and ground state.", "Without spin–orbit coupling, a wide gap in r²SCAN of an oxide of Bi is typically within about 10% of the measured edge of absorption."]}, "run_times": {"this_property": ["r²SCAN+SOC single point with band energies (10 atoms, 4×4×4 k-mesh, with a search for the band edges over many further k-points): 17 s on 16 vCPUs (AMD EPYC)."]}}